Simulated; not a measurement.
{"formula": "CsFeP2O7", "space_group": "P2_1/c", "property": "effective masses", "method": {"name": "r²SCAN+U without spin–orbit coupling or phonons, as the bare bands' conductivity masses, averaged over each edge's carriers at 300 K", "program": "The DFT code and BoltzTraP2 26.3.1"}, "notes": ["A carrier's mass is the harmonic mean over directions.", "The distance to the next band is the least at one k-point, among the states within 0.1 eV of the edge.", "The moments are held in their order, which a real crystal may have lost at 300 K. Another order, even of nearly the same energy, can halve or double a heavy mass.", "Values are capped at 50 mₑ. A heavier mass is only rough, and the interpolation's noise can make it far too light.", "These masses can depend strongly on the U, and with the same U two codes differed by a quarter in one of our tests. Real carriers in such a crystal may hop as small polarons, which are left out.", "Coordinates of k are in the reciprocal axes of the conventional cell.", "The remaining notes are on the crystal's structure and ground state.", "In our tests on oxides, the gap in r²SCAN with a U missed measured ones by 0.5 eV on average, and was about as often too wide as too narrow.", "r²SCAN+U can choose the wrong magnetic order, or give one to a crystal that really has none."], "caution": "Some of these results are doubtful; see the notes after them.", "values": {"electron_mass_mₑ": 32, "electron_masses_by_direction_mₑ": {"along c": 11, "normal to the bc plane": "over 50", "along b": "over 50"}, "electron_density_of_states_mass_mₑ": 18, "effective_density_of_conduction_states_at_300_K_per_cm3": 1.9e+21, "conduction_bottom_at": "zone-boundary point k = (0, 0.5, 0)", "distance_to_the_next_conduction_band_of_its_spin_eV": 0.0, "hole_mass_mₑ": 12, "hole_masses_by_direction_mₑ": {"at 14° from [101]": 5.1, "at 19° from [10−1]": 25, "along b": "over 50"}, "hole_density_of_states_mass_mₑ": 8.7, "effective_density_of_valence_states_at_300_K_per_cm3": 6.4e+20, "valence_top_at": "zone-boundary point k = (0.5, 0, 0)", "distance_to_the_next_valence_band_of_its_spin_eV": 0.0}, "structure": {"cell": {"a": 7.712, "b": 9.997, "c": 8.43, "beta": 104.81}, "sites": [["Cs", "4e", 0.1961, 0.2049, 0.0389], ["Fe", "4e", 0.2402, 0.6008, 0.2585], ["P", "4e", 0.1317, 0.5925, 0.8341], ["P", "4e", 0.4234, 0.6258, 0.6815], ["O", "4e", 0.0117, 0.5005, 0.2651], ["O", "4e", 0.0941, 0.7349, 0.77], ["O", "4e", 0.1584, 0.5805, 0.0164], ["O", "4e", 0.3178, 0.5465, 0.7963], ["O", "4e", 0.3183, 0.6007, 0.5068], ["O", "4e", 0.3893, 0.0665, 0.7732], ["O", "4e", 0.433, 0.7273, 0.2322]], "relaxed_in": "r²SCAN+U (U = 2.5 eV on Fe)", "starting_structure": "a measured one from the Crystallography Open Database"}, "ground_state": {"method": "r²SCAN+U", "program": "dft", "energy_above_hull_meV_per_atom": 0, "magnetic_order": "antiferromagnetic"}, "notes_on_the_results": {"notes": ["The conduction band comes within 0.02 eV of its bottom at the zone-boundary point k = (0.5, 0, 0) too.", "Electrons, whose edge lies at the zone-boundary point k = (0, 0.5, 0): 10.8 mₑ along c, 1000 normal to the bc plane and 1500 along b, with a harmonic mean of 31.8. Their band comes within 0.02 eV of that edge at the zone-boundary point k = (0.5, 0, 0), where the gap counts as direct. Their density-of-states mass, with all bands and valleys, is 18.0 mₑ. At the edge's own wavevector, the next band of its spin lies 0.07 eV higher. Among the states within 0.1 eV of the edge, that vertical distance falls to zero.", "Holes, whose edge lies at the zone-boundary point k = (0.5, 0, 0): 5.11 mₑ at 14° from [101], 25.0 at 19° from [10−1] and 72 along b, with a harmonic mean of 12.0. Their density-of-states mass, with all bands and valleys, is 8.71 mₑ. At the edge's own wavevector, the next band of its spin lies 0.14 eV lower. Among the states within 0.1 eV of the edge, that vertical distance falls to zero."], "on_the_method": {"known_error": "We have no test on magnets or on bands as narrow as its electrons' and holes', whose masses depend strongly on the functional and the U, and whose real carriers often hop as small polarons."}}, "run_times": {"this_property": ["r²SCAN+U single point with band energies, 4 runs (44 atoms, 72 k-points, spin-polarised): from 2.0 min (bands at 32 k-points) to 8.8 min (bands at 320 k-points) on 16 vCPUs (AMD EPYC), summing to 24 min.", "BoltzTraP2, band interpolation and Boltzmann transport (44 atoms, 26 bands, 164 irreducible k-points): 6 s on 4 vCPUs (Intel Xeon).", "Together these used 6.5 vCPU-hours."]}}